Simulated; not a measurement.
{"formula": "KAsBrF3", "space_group": "P-1", "property": "electric field gradients and quadrupole couplings", "method": {"name": "r²SCAN", "program": "dft", "known_error": "In our tests on 74 crystals, 83 quadrupole couplings of various elements lay typically 10% from the measured ones, and within 25% four times in five, though small ones can be far off."}, "notes": ["The gradients are for atoms at rest. Vzz is the tensor's principal value of largest size. A coupling is the size of eQVzz/h, for the isotope's tabulated quadrupole moment Q (Stone, IAEA, INDC(NDS)-0833, 2021). A site's number counts its element's sites in the structure's order.", "The remaining notes are on the crystal's structure and ground state.", "The gap of a halide in r²SCAN is typically 25 to 35% too narrow, by our tests."], "structure": {"cell": {"a": 4.582, "b": 7.473, "c": 8.328, "alpha": 111.59, "beta": 99.81, "gamma": 105.77}, "sites": [["K", "2i", 0.025, 0.3379, 0.1757], ["As", "2i", 0.3247, 0.1632, 0.7186], ["Br", "2i", 0.4438, 0.7702, 0.5845], ["F", "2i", 0.2656, 0.1299, 0.9148], ["F", "2i", 0.2609, 0.7382, 0.1764], ["F", "2i", 0.3433, 0.425, 0.8115]], "relaxed_in": "r²SCAN", "starting_structure": "a calculated one from the Open Quantum Materials Database"}, "values": {"sites": {"K": {"Vzz_1e21_V_per_m2": 0.94, "asymmetry": 0.41, "isotope": "39K", "quadrupole_coupling_size_MHz": 1.37, "highest_NQR_line_MHz": 0.705}, "As": {"Vzz_1e21_V_per_m2": -22.9, "asymmetry": 0.14, "isotope": "75As", "quadrupole_coupling_size_MHz": 173, "highest_NQR_line_MHz": 86.6}, "Br": {"Vzz_1e21_V_per_m2": -8.39, "asymmetry": 0.36, "Vzz_axis": "at 87° to its shortest bond (to As)", "isotope": "79Br", "quadrupole_coupling_size_MHz": 62.6, "highest_NQR_line_MHz": 32.0}, "F1": {"Vzz_1e21_V_per_m2": 14.7, "asymmetry": 0.07}, "F2": {"Vzz_1e21_V_per_m2": 16.7, "asymmetry": 0.05}, "F3": {"Vzz_1e21_V_per_m2": 14.8, "asymmetry": 0.13}}}, "ground_state": {"method": "r²SCAN", "program": "dft", "energy_above_hull_meV_per_atom": 0, "magnetic_order": "none"}, "notes_on_the_results": {"notes": ["By Löwdin's projections, Br's p orbital along the axis of Vzz holds 1.94 electrons, and the two across it 1.83 each on average. These counts move charge from anions to cations, so they compare only between sites with like neighbours, and to about 0.03 electron. In our tests an imbalance of under 0.2 electron followed the gradient poorly."]}, "run_times": {"this_property": ["r²SCAN single point with electric field gradients (12 atoms, 200 k-points): 10 s on 16 vCPUs (Intel Xeon).", "r²SCAN single point (12 atoms, 200 k-points): 9 s on 16 vCPUs (AMD EPYC).", "Together these used 5.1 vCPU-minutes."]}}